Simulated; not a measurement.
{"formula": "Zr4In2CP", "space_group": "P-3m1", "property": "relaxed structure and formation energy", "method": {"name": "r²SCAN", "program": "dft", "known_error": "On alloys and other crystals with few anions or none in our tests, it missed measured formation enthalpies by 0.05 eV per atom and volumes by 1.5% on average. Its competing phases and elements may have used any of our builds. Put on one zero, their energies agreed within 0.13 meV per atom in nine of ten, but about one magnetic run in fifty ended in another state."}, "notes": ["A learned potential took the relaxation's first steps, and DFT finished it. No distortion of lower symmetry was looked for, except any that an order of spins or orbitals brings, so the crystal may be unstable against one.", "The hull is built from a list of measured and predicted phases of these elements, in the same method. Most of those were relaxed by a learned potential and then loosely by DFT, which in a few left the potential's cell as it was.", "In our tests the cohesive energies of 22 transition metals missed by 0.4 eV per atom on average, and a compound carries its elements' errors in proportion.", "The states at the Fermi level are averaged over about 0.1 eV.", "A label such as Zr1 counts that element's sites, in the structure's order.", "Our list of phases has no other structure of this formula, so none was compared."], "values": {"formation_energy_eV_per_atom": -0.882, "energy_above_hull_meV_per_atom": 42, "cohesive_energy_eV_per_atom": 5.7, "band_gap_eV": 0.0, "states_at_fermi_level_per_eV_per_atom": 0.43, "unenhanced_sommerfeld_coefficient_mJ_per_K2_per_mol_of_atoms": 1.02, "density_g_per_cm3": 6.66, "volume_Å3_per_atom": 19.87, "magnetic_order": "none", "dimensions_of_bonding": 3, "is_polar": false, "nearest_neighbours_Å": {"Zr–C": 2.34, "Zr–P": 2.51, "Zr–In": 3.16}, "neighbours": {"Zr1": "3 C at 2.34 Å, 9 Zr (3 at 3.15 and 6 at 3.47 Å) and 3 In at 3.17 Å", "Zr2": "3 P at 2.51 Å, 3 In at 3.16 Å and 9 Zr (6 at 3.47 and 3 at 3.64 Å)", "In": "6 Zr (3 at 3.16 and 3 at 3.17 Å) and 6 In at 3.47 Å [anticuboctahedron]", "C": "6 Zr at 2.34 Å [CZr₆ octahedron, angles 85 to 95°]", "P": "6 Zr at 2.51 Å [PZr₆ octahedron]"}, "lowest_mixture_of_other_formulas": [{"formula": "Zr2InC", "space_group": "P6_3/mmc", "share_of_atoms": 0.5, "formation_energy_eV_per_atom": -0.832, "structure_is_from": "the Materials Project"}, {"formula": "Zr3P2", "space_group": "Pnma", "share_of_atoms": 0.312, "formation_energy_eV_per_atom": -1.387, "structure_is_by_analogy": true}, {"formula": "ZrIn2", "space_group": "I4_1/amd", "share_of_atoms": 0.188, "formation_energy_eV_per_atom": -0.4, "structure_is_from": "the Materials Project"}], "energy_above_that_mixture_meV_per_atom": 42}, "structure": {"cell": {"a": 3.465, "c": 15.285}, "sites": [["Zr", "2d", "1/3", "2/3", 0.0797], ["Zr", "2d", "1/3", "2/3", 0.4005], ["In", "2d", "1/3", "2/3", 0.7594], ["C", "1a", 0, 0, 0], ["P", "1b", 0, 0, 0.5]], "relaxed_in": "r²SCAN", "before_relaxation": {"source": "a calculated one from the Open Quantum Materials Database", "space_group": "P-3m1", "cell": {"a": 3.476, "c": 15.36}, "sites": [["Zr", "2d", "1/3", "2/3", 0.0795], ["Zr", "2d", "1/3", "2/3", 0.4004], ["In", "2d", "1/3", "2/3", 0.7596], ["C", "1a", 0, 0, 0], ["P", "1b", 0, 0, 0.5]]}}, "notes_on_the_results": {"notes": ["Through its 3 C, Zr1 shares edges with 3 Zr, and corners with 9 Zr (Zr–C–Zr 95 to 180°). Through its 3 P, Zr2 shares edges with 3 Zr, and corners with 9 Zr (Zr–P–Zr 87 to 180°). That count leaves out In.", "The formation energy is relative to ω-Zr (lower in r²SCAN than its usual form), tetragonal In, graphite and black P (measured enthalpies usually start from red P or else from white P, which lies higher).", "No lower state came from starting with parallel spins."]}, "run_times": {"relaxation_and_ground_state": ["The learned potential PET-MAD, first guess at the structure, which DFT may not use (8 atoms): 9 s on 4 vCPUs (AMD EPYC).", "r²SCAN single point, 5 runs (8 atoms): from 8 s (300 k-points, light settings) to 19 s (784 k-points) on 4 vCPUs (AMD EPYC), summing to 61 s.", "r²SCAN relaxation (8 atoms, 324 k-points, 4 steps): 9 s on 16 vCPUs (AMD EPYC).", "r²SCAN single point with band energies (8 atoms, 288 k-points, bands at 211 k-points): 9 s on 16 vCPUs (AMD EPYC).", "Together these used 9.5 vCPU-minutes."]}}